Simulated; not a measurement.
{"material": "amorphous Al₅₇Ca₄₃ oxide", "nominal_atomic_percent": {"Al": 24.95, "Ca": 18.82, "O": 56.24}, "how_its_cells_were_made": "The learned potential PET-MAD-S 1.6 cooled 6 melts of about 99 atoms (starting temperature 3400 to 4000 K) at 74 to 87 K/ps, with its pressure corrected to DFT's, to 45% of their starting temperature, and then to 300 K in a few ps. VASP, in r²SCAN+rVV10 without spin, then relaxed each glass's atoms and volume at 0 K. Springs kept the hot anions from pairing. So fast a quench leaves more disorder than a real glass has, and the composition may really crystallise or unmix.", "cell": "Number 2 of 6. One cell's values scatter about the glass's.", "atoms_in_the_cell": {"Al": 24, "Ca": 18, "O": 54}, "structure": {"method": "A learned potential's quench, last relaxed in r²SCAN+rVV10 by our DFT code.", "cubic_cell_side_angstrom": 10.773, "positions_angstrom": {"Al": [[8.39, 1.5, 10.29], [3.17, 8.79, 1.89], [2.46, 0.84, 9.22], [9.41, 1.61, 2.31], [8.87, 6.23, 8.21], [5.14, 1.48, 10.32], [1.61, 6.57, 4.04], [9.57, 0.15, 5.3], [4.2, 9.25, 9.55], [6.5, 0.06, 5.39], [10.28, 8.11, 6.21], [6.34, 7.42, 9.2], [9.05, 7.47, 0.24], [3.11, 4.44, 6.06], [5.59, 3.07, 5.02], [8.49, 4.24, 1.07], [10.62, 10.62, 8.21], [3.93, 6.58, 0.26], [1.41, 2.67, 0.93], [1.49, 1.73, 6.29], [8.52, 4.1, 4.13], [10.33, 4.06, 9.52], [4.39, 5.58, 3.6], [5.17, 8.58, 4.07]], "Ca": [[6.58, 6.45, 1.9], [0.69, 3.35, 3.71], [1.37, 7.72, 9.1], [2.61, 3.97, 9.16], [3.96, 7.28, 6.66], [0.49, 10.29, 0.72], [0.86, 6.04, 1.07], [6.96, 5.77, 5.93], [8.83, 2.74, 6.9], [3.78, 10.63, 6.54], [1.58, 9.56, 4.27], [6.65, 10.1, 1.72], [7.28, 10.29, 8.28], [4.69, 3.55, 1.43], [3.57, 1.16, 3.1], [0.32, 5.04, 6.67], [6.39, 4.33, 9.43], [9.37, 7.27, 3.28]], "O": [[8.07, 0.53, 6.1], [8.13, 7.31, 9.44], [8.9, 3.24, 10.36], [4.76, 3.98, 6.28], [5.42, 6.82, 4.34], [10.72, 0.76, 6.62], [5.94, 9.05, 9.69], [8.41, 0.79, 1.14], [2.28, 10.25, 2.16], [0.38, 5.64, 3.28], [2.47, 3.06, 2.26], [3.29, 8.73, 8.18], [4.23, 5.9, 1.88], [2.97, 5.61, 4.64], [7.97, 5.71, 3.73], [1.77, 3.37, 5.7], [5.81, 10.06, 6.77], [2.08, 7.67, 2.76], [10.48, 8.95, 7.7], [2.25, 1.98, 10.42], [0.94, 7.37, 5.47], [10.69, 8.09, 0.24], [7.28, 3.45, 5.2], [9.15, 6.82, 6.56], [6.79, 4.38, 0.95], [5.52, 6.4, 10.35], [2.55, 1.51, 7.65], [5.34, 1.33, 4.9], [9.78, 1.07, 3.88], [0.66, 4.03, 0.11], [1.19, 10.43, 9.34], [8.96, 3.33, 2.54], [5.02, 3.95, 3.62], [4.09, 0.23, 9.54], [10.41, 5.79, 8.94], [5.15, 1.21, 1.28], [6.0, 6.87, 7.61], [6.57, 9.67, 4.08], [8.06, 8.19, 1.5], [4.64, 3.13, 9.93], [2.18, 0.78, 4.99], [9.28, 0.51, 9.13], [9.92, 9.23, 4.89], [3.41, 8.36, 0.16], [2.54, 5.95, 10.29], [8.04, 4.71, 7.92], [0.17, 1.63, 1.54], [9.85, 3.86, 5.22], [4.86, 8.72, 2.34], [0.05, 3.24, 8.09], [3.72, 8.97, 4.97], [6.78, 1.39, 9.61], [2.55, 5.46, 7.35], [9.21, 5.83, 0.93]]}}, "density": {"method": "The volume that VASP's r²SCAN+rVV10 gave after the learned potential's quench.", "known_error": "It was 4% from the measured density (root mean square) in 45 oxide glasses and dense films.", "g_per_cm3": 2.97}, "thermal_conductivity": {"method": "Calculated by the harmonic theory of Allen and Feldman, in r²SCAN+rVV10 without spin, by our plane-wave PAW DFT code. That relaxed the cell's atoms again at its volume, to 0.003 eV/Å, and found its force constants by perturbation theory, at 500 eV and Γ. They were interpolated to 4×4×4 wavevectors, with the long-ranged forces of the Born charges. A mode's diffusivity sums its couplings to the others by the heat flux, and we gave that sum's delta function a Gaussian's standard deviation of 1.2 meV, which is four spacings of the lower half of the modes. The modes have Bose–Einstein statistics, and the structure is frozen at every temperature. Anharmonicity, the long free paths of sound waves, any electrons' heat and a film's interfaces are left out.", "known_error": "It usually reads low, and it failed its check on films. For about 55 bulk oxide glasses at room temperature, it gave a median 0.8 of the measured value, and 0.65 to 1.1 for eight in ten. About a quarter of those were measured as diffusivities, which we multiplied by our own heat capacities. For 19 oxide and nitride films the median was 0.8 too, but that range was 0.5 to 1.6, and it predicted the changes between one laboratory's films no better than assuming none. In–Zn and In–Ga–Zn oxides read 0.45 to 0.75, and no oxide of Hf or Zr could be checked. Other temperatures are nearly unchecked, and the cold values can be much lower still, as Si₃N₄'s was at 100 K.", "at_300_k_w_per_m_k": 1.13, "along_x_y_and_z_at_300_k_w_per_m_k": [1.15, 1.08, 1.15], "by_temperature_w_per_m_k": {"100 K": 0.555, "150 K": 0.792, "200 K": 0.948, "250 K": 1.05, "300 K": 1.13, "400 K": 1.22, "500 K": 1.27, "600 K": 1.3}}, "dielectric_response": {"method": "Perturbation theory in r²SCAN+rVV10 by our DFT code, on a shifted 2×2×2 mesh, with the ions' part from the harmonic modes at Γ. One soft mode can dominate that part in a cell.", "known_error": "These weren't themselves checked against measurements. In 356 oxide cells both constants were a median 2% above those of a method in VASP, whose static constant erred by about 25% against measured oxides. That one was 1.6 to 1.8 times too high for five of nine films with much La or Zr, and only 0.4 to 0.6 of the four highest measured constants, those of Nb₂O₅, SrTa₂O₆, LaLuO₃ and a bismuth borate.", "electronic_dielectric_constant": 2.89, "static_dielectric_constant": 10.1, "mean_born_charges_e": {"Al": 2.53, "Ca": 2.33, "O": -1.9}}, "run_times": ["r²SCAN+rVV10 relaxation, perturbation theory with a field and Allen–Feldman sums in our DFT code (96 atoms): 420 s on 16 vCPUs (AMD EPYC)."]}